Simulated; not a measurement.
{"formula": "Cu5Ge2S7", "space_group": "Cc", "property": "electric field gradients and quadrupole couplings", "method": {"name": "r²SCAN", "program": "dft", "known_error": "In our tests on 74 crystals, 83 quadrupole couplings of various elements lay typically 10% from the measured ones, and within 25% four times in five, though small ones can be far off."}, "notes": ["The gradients are for atoms at rest. Vzz is the tensor's principal value of largest size. A coupling is the size of eQVzz/h, for the isotope's tabulated quadrupole moment Q (Stone, IAEA, INDC(NDS)-0833, 2021). A site's number counts its element's sites in the structure's order."], "caution": "Some of these results are doubtful; see the notes after them.", "values": {"sites": {"Cu1": {"Vzz_1e21_V_per_m2": -1.44, "asymmetry": 0.8, "Vzz_axis": "at 15° to its shortest bond (to S)", "isotope": "63Cu", "quadrupole_coupling_size_MHz": 7.65, "highest_NQR_line_MHz": 4.21}, "Cu2": {"Vzz_1e21_V_per_m2": 1.1, "asymmetry": 0.59, "Vzz_axis": "at 28° to its shortest bond (to S)", "isotope": "63Cu", "quadrupole_coupling_size_MHz": 5.87, "highest_NQR_line_MHz": 3.1}, "Cu3": {"Vzz_1e21_V_per_m2": 1.53, "asymmetry": 0.92, "Vzz_axis": "at 85° to its shortest bond (to S)", "isotope": "63Cu", "quadrupole_coupling_size_MHz": 8.13, "highest_NQR_line_MHz": 4.6}, "Cu4": {"Vzz_1e21_V_per_m2": 1.85, "asymmetry": 0.78, "Vzz_axis": "at 88° to its shortest bond (to S)", "isotope": "63Cu", "quadrupole_coupling_size_MHz": 9.85, "highest_NQR_line_MHz": 5.39}, "Cu5": {"Vzz_1e21_V_per_m2": 1.67, "asymmetry": 0.66, "Vzz_axis": "at 28° to its shortest bond (to S)", "isotope": "63Cu", "quadrupole_coupling_size_MHz": 8.88, "highest_NQR_line_MHz": 4.75}, "Ge1": {"Vzz_1e21_V_per_m2": 6.42, "asymmetry": 0.07, "isotope": "73Ge", "quadrupole_coupling_size_MHz": 30.4, "highest_NQR_line_MHz": 5.07}, "Ge2": {"Vzz_1e21_V_per_m2": 6.32, "asymmetry": 0.16, "isotope": "73Ge", "quadrupole_coupling_size_MHz": 29.9, "highest_NQR_line_MHz": 4.98}, "S1": {"Vzz_1e21_V_per_m2": 12.9, "asymmetry": 0.09, "isotope": "33S", "quadrupole_coupling_size_MHz": 21.6, "highest_NQR_line_MHz": 10.8}, "S2": {"Vzz_1e21_V_per_m2": 12.9, "asymmetry": 0.04, "isotope": "33S", "quadrupole_coupling_size_MHz": 21.6, "highest_NQR_line_MHz": 10.8}, "S3": {"Vzz_1e21_V_per_m2": 12.9, "asymmetry": 0.05, "isotope": "33S", "quadrupole_coupling_size_MHz": 21.6, "highest_NQR_line_MHz": 10.8}, "S4": {"Vzz_1e21_V_per_m2": -11.6, "asymmetry": 0.75, "isotope": "33S", "quadrupole_coupling_size_MHz": 19.5, "highest_NQR_line_MHz": 10.6}, "S5": {"Vzz_1e21_V_per_m2": 13.1, "asymmetry": 0.06, "isotope": "33S", "quadrupole_coupling_size_MHz": 21.9, "highest_NQR_line_MHz": 11.0}, "S6": {"Vzz_1e21_V_per_m2": 13.0, "asymmetry": 0.09, "isotope": "33S", "quadrupole_coupling_size_MHz": 21.8, "highest_NQR_line_MHz": 10.9}, "S7": {"Vzz_1e21_V_per_m2": 13.8, "asymmetry": 0.04, "isotope": "33S", "quadrupole_coupling_size_MHz": 23.1, "highest_NQR_line_MHz": 11.6}}}, "structure": {"cell": {"a": 16.496, "b": 6.392, "c": 9.621, "beta": 92.29}, "sites": [["Cu", "4a", 0, 0.155, 0], ["Cu", "4a", 0.0691, 0.3287, 0.3548], ["Cu", "4a", 0.2142, 0.3372, 0.0746], ["Cu", "4a", 0.2851, 0.1746, 0.4354], ["Cu", "4a", 0.4289, 0.1696, 0.1458], ["Ge", "4a", 0.1392, 0.169, 0.7092], ["Ge", "4a", 0.3579, 0.3385, 0.7781], ["S", "4a", 0.035, 0.3329, 0.8039], ["S", "4a", 0.1061, 0.1622, 0.1582], ["S", "4a", 0.1738, 0.3338, 0.5163], ["S", "4a", 0.2486, 0.1654, 0.8735], ["S", "4a", 0.3191, 0.3325, 0.2332], ["S", "4a", 0.3926, 0.1643, 0.588], ["S", "4a", 0.4585, 0.326, 0.9419]], "relaxed_in": "r²SCAN", "starting_structure": "a guess, made by putting other elements into another crystal's structure, and relaxing or resizing it with learned potentials"}, "ground_state": {"method": "r²SCAN", "program": "dft", "energy_above_hull_meV_per_atom": 9, "magnetic_order": "none"}, "notes_on_the_results": {"notes": ["At Cu2, a coarser mesh of k-points changes the gradient by 5%.", "By Löwdin's projections, Cu3's d orbitals hold 9.75 electrons, and dxy + dx²−y² − (dxz + dyz)/2 − dz² is −0.01, with z along the axis of Vzz; Cu4's d orbitals hold 9.75 electrons, and dxy + dx²−y² − (dxz + dyz)/2 − dz² is −0.01, with z along the axis of Vzz; Cu5's d orbitals hold 9.73 electrons, and dxy + dx²−y² − (dxz + dyz)/2 − dz² is +0.01, with z along the axis of Vzz. These counts move charge from anions to cations, so they compare only between sites with like neighbours, and to about 0.03 electron. A positive imbalance makes Vzz more positive, but uneven p orbitals, which aren't counted, often outweigh it.", "At Ge1, Ge2, S1, S2, S3, S4, S5, S6 and S7, a coarser mesh of k-points may change the gradient by up to a quarter, or by 0.04 × 10²¹ V/m² where it is small.", "Where the asymmetry is near 1, Vzz's sign and axis say little.", "The remaining notes are on the crystal's structure and ground state.", "The crystal lies 9 meV per atom above another structure of this formula, one built by analogy with a form of Cu₅Sn₂S₇, in space group C2.", "The ground state's Fermi level lies about 0.3 eV below a gap of about 0.9 eV, with 2 holes between them for every 28 atoms."]}, "run_times": {"this_property": ["r²SCAN single point with electric field gradients, 2 runs (28 atoms): 44 s (120 k-points) and 1.7 min (240 k-points) on 16 vCPUs (AMD EPYC).", "r²SCAN single point (28 atoms, 200 k-points): 1.7 min on 16 vCPUs (AMD EPYC).", "Together these used 67 vCPU-minutes."]}}